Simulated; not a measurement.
{"formula": "RaBi2O4", "space_group": "C2/m", "property": "spin–orbit splittings at the band edges", "method": {"name": "r²SCAN with spin–orbit coupling", "program": "dft", "known_error": "In our tests on 11 semiconductors with no atom heavier than tellurium, r²SCAN's split-off energies were typically 5% under the measured ones (in Carrier and Wei, arXiv:cond-mat/0403409), while its gaps are usually too narrow, and its spin splittings have had only one test against measurement (Sakano et al., arXiv:1205.3005)."}, "notes": ["The bands, and so the gap, were made self-consistent with spin–orbit coupling, with no atom moved.", "The crystal has an inversion, which with time reversal keeps every level twofold, so no band's spins are split.", "Coordinates of k are in the reciprocal axes of the conventional cell.", "The remaining notes are on the crystal's structure and ground state.", "Nearly all the compounds of Ra from which the hull is built are copies of like elements' compounds, so a missing competing phase is likelier than usual.", "Without spin–orbit coupling, a wide gap in r²SCAN+rVV10 of an oxide of Bi is typically within about 10% of the measured edge of absorption.", "With spin–orbit coupling a gap in r²SCAN+rVV10 is usually too narrow, so it needn't be nearer the real one than the gap without."], "caution": "The crystal's structure or ground state is in some doubt; see the notes after the results.", "structure": {"cell": {"a": 19.815, "b": 4.47, "c": 6.186, "beta": 90.95}, "sites": [["Ra", "4i", 0.2309, 0, 0.2685], ["Bi", "4i", 0.0974, 0, 0.8204], ["Bi", "4i", 0.4316, 0, 0.7394], ["O", "4i", 0.0815, 0, 0.164], ["O", "4i", 0.1994, 0, 0.8396], ["O", "4i", 0.3405, 0, 0.5834], ["O", "4i", 0.404, 0, 0.0708]], "relaxed_in": "r²SCAN+rVV10", "starting_structure": "a guess, made by putting other elements into another crystal's structure, with its cell estimated from like compounds, by learned potentials and a fit to DFT's volumes"}, "values": {"r²SCAN_gap_without_the_coupling_eV": 3.06, "r²SCAN_gap_with_the_coupling_eV": 2.87, "valence_top_at": "near k = (0.01, 0.36, −0.5)", "conduction_bottom_at": "near k = (0, 0.32, 0.5)", "valence_spin_splitting_meV": 0, "valence_spin_splitting_coefficient_α_eV_Å": 0, "conduction_spin_splitting_meV": 0, "conduction_spin_splitting_coefficient_α_eV_Å": 0}, "ground_state": {"method": "r²SCAN+rVV10", "program": "dft", "energy_above_hull_meV_per_atom": 0, "magnetic_order": "none"}, "notes_on_the_results": {"notes": ["Without the coupling, neither edge is a threefold level that lies clear of the other bands, so no split-off energy is given.", "The remaining notes are on the crystal's structure and ground state.", "The crystal's relaxation moved far from the starting structure."]}, "run_times": {"this_property": ["r²SCAN single point, 2 runs (14 atoms): 14 s (36 k-points) and 32 s (144 k-points) on 4 vCPUs (AMD EPYC).", "r²SCAN single point with band energies (14 atoms, 36 k-points, bands at 95 k-points): 18 s on 16 vCPUs (Intel Xeon).", "r²SCAN single point with band energies, 2 runs (14 atoms, 36 k-points): 17 s (bands at 31 k-points) and 24 s (bands at 45 k-points) on 4 vCPUs (AMD EPYC).", "r²SCAN+SOC single point with band energies (14 atoms, 36 k-points, with a search for the band edges over many further k-points): 7.5 min on 16 vCPUs (Intel Xeon).", "Together these used 2.2 vCPU-hours."]}}